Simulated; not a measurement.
{"film": "hydrogenated amorphous carbon (a-C:H) with 36% H", "guest": "Ru", "charge": "0", "method": "Plane-wave PAW DFT in our DFT code, at Γ, in fixed periodic cells with one added atom of the guest. Many starts were proposed by a learned potential, and r²SCAN found every structure here, with a cutoff of 330 eV, coarse grids and a held total spin. Energies are single points at those structures, with a free spin and the program's search for lower electronic states, in r²SCAN, r²SCAN+rVV10 and PBEsol at 570 eV, and in HSE06 and DD-PBE0 at 510 eV. (The cutoffs are smooth, and the program's warnings quote their upper ends, 10% higher.) Another method may prefer another site, spin or path than r²SCAN's. DD-PBE0 is PBE0 with 1/ε∞ of exact exchange, here 0.27. A full shell with a wide gap was tested for a magnetic state only in r²SCAN. There is no spin–orbit coupling, and no thermal or zero-point term. A cell's highest filled and lowest empty Kohn–Sham levels are given where they lie at the guest, shifted for its images, which can put them outside the gap.", "cells": "The film is modelled by 5 periodic cells, with no surface, which were chosen from 12 for a low energy and a wide gap. Each was built from chosen groups, with no dangling bond, by Wooten, Winer and Weaire's bond switching on our own rough springs, at a chosen 1.75 g/cm³, so its chemistry is assumed, and a deposited film has more defects. The learned potential PET-MAD-S 1.6 then relaxed each, with or without a brief anneal, and kept whichever of 20 or more local disturbances lowered it, and r²SCAN+rVV10 relaxed it to zero stress. This record uses 2 of them.", "check_against_measurements": "This film and charge haven't been checked. In the method's main check, which it missed, singly charged ions' barriers in SiO₂ and As₂Se₃ were about a quarter too low. Six looser comparisons were from 56% too low to 31% too high, and four disputed or doubtful measurements were missed by factors of 2 to 9.", "known_errors": "Cells' barriers scatter by a median 21% of their mean. A missed chain leaves a barrier too high, and a missed site too low. Searched twice as hard from another seed, 11 barriers under 2.8 eV moved by a mean of 7% (37% at worst). Higher ones are usually too high: 11 moved by a mean of 12% (39% at worst), mostly downwards. The RPA, at r²SCAN's structures, differed from 113 full shells' barriers by a mean of 4%, and VASP's r²SCAN from 14 barriers by 1%. In cells four times as large, 9 barriers at charge +1 moved by a mean of 1.4%, and 3 other saddles weren't found again. Real films have rarer and deeper traps, and other defects, than a few small cells do.", "film_alone": {"atoms_in_a_cell": {"C": 96, "H": 54}, "density_g_per_cm3": 1.75, "r²SCAN_permittivity_at_Γ_as_a_median_of_three_cells": {"static": 3.82, "optical": 3.73}, "gap_at_Γ_eV": {"r²SCAN": 2.42, "r²SCAN+rVV10": 2.41, "PBEsol": 2.22, "HSE06": 3.15, "DD-PBE0": 4.03}}, "definitions": "A cell's barrier is the highest top on the lowest chain of hops found that takes the guest from its lowest site to a site at least 10 Å away, and counts from the lowest site. The search, in r²SCAN, pulled the guest from the low sites in many directions, ran elastic bands between some of them, converged the saddles that mattered, and relaxed to both sides of each. The other methods were run only at the first site and r²SCAN's one or two highest tops, so they can miss their own highest. It's that atom's own barrier, with no field and no other defect. The charge is the whole cell's, and the barrier has no correction for its images. The film's strain energy is that of its atoms as they stand, with the guest taken away, over the untouched film. Its lasting change compares the last site with the first, each emptied and relaxed. Two of the film's atoms count as bonded up to 0.33 Å over their covalent radii's sum, unless both are Si, Ge, B or P and they share two or more N, O or C neighbours. A bond is listed as broken or made only if their distance also changes by over 0.5 Å, and a metal's contacts with metals, Si or Ge aren't listed.", "this_charge's_mean_energy_over_the_stablest_at_mid-gap_eV": {"r²SCAN": 0.0, "HSE06": 0.0}, "mean_barrier_eV": {"r²SCAN": 3.35, "r²SCAN+rVV10": 3.37, "PBEsol": 3.33, "HSE06": 3.44, "DD-PBE0": 3.46}, "methods_spread_percent_of_r²SCAN's": 4, "methods_agree_on_the_cells'_order": true, "rates": {"about": "log₁₀ of the rate a second of such a move, from each method's mean barrier, with an assumed prefactor of 10¹³ a second, no field, and the film and the charge unchanged. An error of 0.2 eV is 1.5 powers of ten at 400 °C.", "100 °C": {"r²SCAN": -32.2, "r²SCAN+rVV10": -32.5, "PBEsol": -32.0, "HSE06": -33.5, "DD-PBE0": -33.7, "r²SCAN's_slowest_and_fastest_cells": [-33.8, -30.8]}, "400 °C": {"r²SCAN": -12.1, "r²SCAN+rVV10": -12.2, "PBEsol": -11.9, "HSE06": -12.8, "DD-PBE0": -12.9, "r²SCAN's_slowest_and_fastest_cells": [-12.9, -11.3]}}, "by_cell": {"cell 1": {"search": "9 paths that a learned potential proposed, 287 pulls (59 of them drawing together atoms of the film that had lost a bond) and 17 bands met 180 sites and 48 converged saddles, in 16,802 force calls, of which the last 7,448 gained little or nothing.", "barrier_eV": {"r²SCAN": 3.24, "r²SCAN+rVV10": 3.25, "PBEsol": 3.34, "HSE06": 3.1, "DD-PBE0": 3.08}, "r²SCAN": {"lowest_site": {"film's_bonds_changed": {"broken": {"C–H": 1}}, "neighbours_Å": "H 1.63, C 2.07, C 2.07, C 2.21, C 2.30", "guest's_Bader_charge_e": 0.66, "cell's_moment_μB": 0, "lowest_empty_level": {"over_the_film's_valence_edge_eV": 1.72, "share_on_the_guest": 0.51}, "film's_strain_energy_eV": 4.09, "atoms_within_3.6_Å_of_the_guest_xyz": "H 0.85 -1.30 -0.50; C -1.77 0.47 0.95; C 0.74 0.96 1.68; C -1.81 -0.94 0.87; C 1.39 -0.31 1.81; C -1.80 1.44 -0.07; H -1.91 -0.77 -1.52; C -1.68 1.27 -1.52; H 1.26 1.84 1.32; H 0.23 -2.32 1.36; C -1.70 0.06 -2.18; C -0.29 1.12 2.82; C -1.77 1.09 2.31; C -1.59 -1.73 2.18; C 0.74 -1.09 2.95; C -0.14 -2.20 2.38; H -0.80 -2.03 -2.43; H -1.55 2.19 -2.08; C 2.83 -0.67 1.83; H 0.85 -3.34 -0.24; C -3.17 -1.47 0.30; H 3.03 -1.83 0.08"}, "highest_top": {"distance_from_the_lowest_site_Å": 1.2, "film's_bonds_changed_since_then": "none", "neighbours_Å": "H 1.63, C 1.85, C 1.96, C 2.20, C 2.32", "guest's_Bader_charge_e": 0.64, "cell's_moment_μB": 0, "lowest_empty_level": {"over_the_film's_valence_edge_eV": 1.43, "share_on_the_guest": 0.5}, "film's_strain_energy_eV": 5.42, "atoms_within_3.6_Å_of_the_guest_xyz": "H 0.97 -1.00 -0.85; C -1.33 1.13 -0.60; C -1.48 -0.15 -1.27; C -1.52 1.31 0.84; C -1.24 0.32 1.79; C -1.21 -1.10 1.65; H -2.26 -0.74 -0.82; H -1.07 2.05 -1.16; H -0.33 -2.21 -1.45; H 1.46 0.36 -2.51; C -1.30 -0.79 -2.70; H 1.99 1.15 2.10; H -2.77 -1.67 0.17; C -0.38 -2.05 -2.51; C -2.58 -1.68 1.23; C 1.61 0.46 2.87; H 0.65 -1.79 -2.76; C -1.07 0.88 3.18; C -1.73 2.62 1.55; H 1.09 -2.35 2.38; H 2.24 -1.25 -2.43"}, "hops": [{"top_eV": 3.24, "top_is": "the highest point of a pull or a band, as no saddle converged", "neighbours_at_the_top_Å": "H 1.63, C 1.85, C 1.96, C 2.20, C 2.32", "next_site_eV": 1.2, "neighbours_there_Å": "H 1.59, H 1.85, C 2.04, C 2.12, C 2.24, H 2.29", "guest_moves_Å": 3.9, "film's_largest_move_Å": 4.3}, {"top_eV": 2.72, "top_is": "the highest point of a pull or a band, as no saddle converged", "neighbours_at_the_top_Å": "H 1.75, C 1.97, C 1.98, H 2.35, C 2.60", "next_site_eV": 0.8, "neighbours_there_Å": "C 2.03, C 2.06, C 2.08, C 2.09, H 2.32", "guest_moves_Å": 0.1, "film's_largest_move_Å": 1.6}, {"top_eV": 2.04, "neighbours_at_the_top_Å": "C 2.09, C 2.11, C 2.12, C 2.18, C 2.64", "next_site_eV": 1.34, "neighbours_there_Å": "C 2.06, C 2.13, C 2.13, C 2.14, C 2.15, C 2.18", "guest_moves_Å": 2.9, "film's_largest_move_Å": 1.6, "lesser_sites_passed": 2}, {"top_eV": 3.1, "neighbours_at_the_top_Å": "H 1.54, H 1.84, C 1.97, H 2.28, C 2.78", "next_site_eV": 0.93, "neighbours_there_Å": "H 1.62, C 1.97, C 2.12, C 2.16, C 2.21, C 2.22, C 2.26, C 2.28, H 2.33", "guest_moves_Å": 2.7, "film's_largest_move_Å": 1.8, "lesser_sites_passed": 6}, {"top_eV": 2.57, "neighbours_at_the_top_Å": "C 2.04, C 2.04, C 2.11, C 2.12, C 2.18, C 2.24, C 2.34", "next_site_eV": 1.5, "neighbours_there_Å": "C 2.04, C 2.04, C 2.15, C 2.21, C 2.21, C 2.22", "guest_moves_Å": 2.7, "film's_largest_move_Å": 1.6, "lesser_sites_passed": 3}, {"top_eV": 1.95, "neighbours_at_the_top_Å": "C 2.02, H 2.03, C 2.04, H 2.14, C 2.30", "next_site_eV": 0.43, "neighbours_there_Å": "H 1.56, H 2.03, C 2.05, C 2.06, C 2.18, C 2.60", "guest_moves_Å": 3.2, "film's_largest_move_Å": 2.5, "lesser_sites_passed": 1}], "film's_bonds_changed_at_the_end": {"broken": {"C–H": 1}, "made": {"C–H": 1}}, "lasting_change_in_the_film_eV": 0.09}}, "cell 2": {"search": "7 paths that a learned potential proposed, 459 pulls and 26 bands met 190 sites and 55 converged saddles, in 19,976 force calls, of which the last 4,153 gained little or nothing.", "barrier_eV": {"r²SCAN": 3.46, "r²SCAN+rVV10": 3.49, "PBEsol": 3.32, "HSE06": 3.78, "DD-PBE0": 3.84}, "r²SCAN": {"lowest_site": {"film's_bonds_changed": "none", "neighbours_Å": "C 2.08, C 2.09, C 2.10, C 2.10, H 2.15, C 2.18, C 2.26", "guest's_Bader_charge_e": 0.55, "cell's_moment_μB": 0, "highest_filled_level": {"over_the_film's_valence_edge_eV": 0.16, "share_on_the_guest": 0.59}, "lowest_empty_level": {"over_the_film's_valence_edge_eV": 1.52, "share_on_the_guest": 0.32}, "film's_strain_energy_eV": 1.05, "atoms_within_3.6_Å_of_the_guest_xyz": "C 1.81 -0.40 -0.93; C 0.73 -1.88 0.54; C 0.43 2.00 -0.47; C 0.32 1.22 -1.68; H -1.37 -0.75 1.48; C 2.11 0.52 0.08; C -0.43 -2.22 -0.17; C 1.33 0.23 -2.18; C 1.82 2.01 0.13; C 1.91 -1.93 -0.44; H -2.63 -0.55 -0.68; C 2.73 0.12 1.27; C -0.01 -2.62 -1.51; C -1.60 -1.77 1.87; H -0.45 2.62 1.68; C 0.88 -2.28 2.00; C -1.59 -2.70 0.69; C -0.54 3.17 -0.34; H -1.30 -0.31 -2.95; C -0.70 1.73 -2.68; C 1.33 -2.68 -1.61; C -1.92 2.70 -0.79; C 2.02 2.30 1.63; C -0.44 -2.10 2.82; C -1.99 2.15 -1.99; C 2.59 1.10 2.20"}, "highest_top": {"distance_from_the_lowest_site_Å": 9.9, "film's_bonds_changed_since_then": {"broken": {"C–C": 2, "C–H": 1}}, "neighbours_Å": "H 1.54, C 1.92, C 2.03, C 2.08, H 2.08, C 2.14", "guest's_Bader_charge_e": 0.67, "cell's_moment_μB": 0, "highest_filled_level": {"over_the_film's_valence_edge_eV": 0.47, "share_on_the_guest": 0.3}, "film's_strain_energy_eV": 7.75, "atoms_within_3.6_Å_of_the_guest_xyz": "H -0.52 -1.45 0.07; C 1.60 -1.02 -0.26; C 0.35 0.59 -1.92; C -0.79 -0.25 -1.91; H -0.88 -0.01 1.88; C -1.87 0.18 -1.01; C 0.12 -0.32 2.23; C 1.80 -1.07 1.14; C 0.13 1.94 -1.58; C -2.13 1.54 -0.73; H 1.25 0.27 -2.43; H -2.59 -0.58 -0.71; C 1.85 -2.01 -1.13; H 2.46 -0.34 1.61; H -1.20 -2.48 1.16; H 2.71 1.27 -0.58; C 1.14 2.69 -1.06; C 0.69 0.87 2.97; H 1.62 1.23 2.51; C -1.35 2.30 -1.86; C -0.15 -1.67 2.87; H -0.02 1.70 2.89; H -0.58 3.30 0.33; C -0.83 -1.11 -3.14; C 1.79 -2.45 1.67; C 2.58 2.32 -0.82; C -1.35 -2.44 2.24"}, "hops": [{"top_eV": 2.54, "neighbours_at_the_top_Å": "H 1.98, C 2.00, C 2.02, C 2.10, C 2.19", "next_site_eV": 1.49, "neighbours_there_Å": "C 1.94, C 1.96, H 2.05, C 2.07, C 2.09", "guest_moves_Å": 3.4, "film's_largest_move_Å": 0.9, "lesser_sites_passed": 2}, {"top_eV": 2.46, "neighbours_at_the_top_Å": "C 2.03, C 2.03, H 2.29", "next_site_eV": 1.51, "neighbours_there_Å": "H 1.55, C 2.03, C 2.07, C 2.08, H 2.18, C 2.57", "guest_moves_Å": 4.6, "film's_largest_move_Å": 1.9, "lesser_sites_passed": 4}, {"top_eV": 3.13, "neighbours_at_the_top_Å": "H 1.59, C 2.05, H 2.06, C 2.06, H 2.07, C 2.22", "next_site_eV": 0.84, "neighbours_there_Å": "H 1.58, H 1.86, C 2.09, C 2.10, H 2.11, C 2.24, C 2.40", "guest_moves_Å": 1.2, "film's_largest_move_Å": 1.9, "lesser_sites_passed": 1}, {"top_eV": 3.01, "neighbours_at_the_top_Å": "H 1.76, C 2.06, C 2.12, C 2.22, C 2.28, C 2.29, H 2.29, H 2.35, C 2.49", "next_site_eV": 2.11, "neighbours_there_Å": "H 1.81, C 2.00, C 2.10, C 2.10, C 2.15, C 2.27", "guest_moves_Å": 1.3, "film's_largest_move_Å": 2.0}, {"top_eV": 3.21, "neighbours_at_the_top_Å": "H 1.69, H 1.74, C 1.95, C 2.01, C 2.14", "next_site_eV": 2.43, "neighbours_there_Å": "H 1.54, H 1.75, C 1.92, C 2.04, C 2.06, C 2.08", "guest_moves_Å": 0.9, "film's_largest_move_Å": 1.3}, {"top_eV": 3.46, "neighbours_at_the_top_Å": "H 1.54, C 1.92, C 2.03, C 2.08, H 2.08, C 2.14", "next_site_eV": 2.97, "neighbours_there_Å": "H 1.54, C 2.04, C 2.10, C 2.10, C 2.13, C 2.15", "guest_moves_Å": 0.8, "film's_largest_move_Å": 1.0, "lesser_sites_passed": 1}], "film's_bonds_changed_at_the_end": {"broken": {"C–C": 2, "C–H": 1}}, "lasting_change_in_the_film_eV": 0.0}}}, "doubts": ["Some of these results are doubtful; see the notes after them."], "notes_on_the_results": {"doubts": ["The highest top in cell 1 is the highest point of a pull or a band, as no saddle converged, so it's rough.", "In cell 2 the guest leaves the film damaged, so a lower way probably exists, which may be a collective one.", "In the single step over the highest top in cell 2, one of the film's atoms moves 1.1 Å, and the guest only 0.4 Å. That may be what frees the guest, or a lower chain may avoid it."]}, "run_times": ["further relaxations at one charge, in r²SCAN at the searches' cutoff, in our DFT code, 2 runs (151 atoms): 1,342 to 1,446 s each on 16 vCPUs (AMD EPYC 9755, Intel Xeon).", "a stretch of the search for hops, in r²SCAN at the searches' cutoff, in our DFT code, 4 runs (151 atoms): 4,031 to 7,233 s each on 16 vCPUs (AMD EPYC 9755, Intel Xeon).", "searches for saddles and their ends with a learned potential, and not DFT, 4 runs (151 atoms): 810 to 910 s each on one shared H100.", "saddles from proposed paths, in r²SCAN at the searches' cutoff, in our DFT code, 2 runs (151 atoms): 3,939 to 6,211 s each on 16 vCPUs (Intel Xeon).", "a stretch of the search for hops, in r²SCAN at the searches' cutoff, in our DFT code, 3 runs (151 atoms): 209 to 554 s each on one H100.", "bands that could complete a lower chain, in r²SCAN at the searches' cutoff, in our DFT code, 3 runs (151 atoms): 49 to 72 s each on one H100.", "single points in r²SCAN, with the search for lower states, in our DFT code, 8 runs (150 to 151 atoms): 134 to 1,428 s each on 8 vCPUs (AMD EPYC, AMD EPYC 9755, Intel Xeon, Intel Xeon 6975P-C, Intel Xeon Platinum 8488C).", "single points in r²SCAN, then r²SCAN+rVV10, then PBEsol, with the search for lower states, in our DFT code, 5 runs (151 atoms): 133 to 629 s each on 8 vCPUs (AMD EPYC, Intel Xeon, Intel Xeon 6975P-C).", "single points in HSE06, then DD-PBE0, with the search for lower states, in our DFT code, 4 runs (151 atoms): 25 to 68 s each on one H100.", "relaxations of the film with the guest taken out, in r²SCAN at the searches' cutoff, in our DFT code, 2 runs (150 atoms): 245 to 265 s each on 4 vCPUs (AMD EPYC, AMD EPYC 9755).", "single points in HSE06, then DD-PBE0, with the search for lower states, in our DFT code (151 atoms): 639 s on 16 vCPUs (Intel Xeon)."]}